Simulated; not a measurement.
{"formula": "LaGe3", "space_group": "Cmcm", "property": "relaxed structure and formation energy", "method": {"name": "r²SCAN", "program": "dft", "known_error": "On alloys and other crystals with few anions or none in our tests, it missed measured formation enthalpies by 0.05 eV per atom and volumes by 1.5% on average. Its competing phases and elements may have used any of our builds. Put on one zero, their energies agreed within 0.13 meV per atom in nine of ten, but about one magnetic run in fifty ended in another state."}, "notes": ["A learned potential took the relaxation's first steps, and DFT finished it. No distortion of lower symmetry was looked for, except any that an order of spins or orbitals brings, so the crystal may be unstable against one.", "The hull is built from a list of measured and predicted phases of these elements, in the same method. Most of those were relaxed by a learned potential and then loosely by DFT, which in a few left the potential's cell as it was.", "The states at the Fermi level are averaged over about 0.1 eV.", "A label such as Ge1 counts that element's sites, in the structure's order.", "The formation energy is relative to double hcp La and diamond Ge."], "values": {"formation_energy_eV_per_atom": -0.494, "energy_above_hull_meV_per_atom": 79, "cohesive_energy_eV_per_atom": 4.39, "band_gap_eV": 0.0, "states_at_fermi_level_per_eV_per_atom": 0.33, "unenhanced_sommerfeld_coefficient_mJ_per_K2_per_mol_of_atoms": 0.78, "density_g_per_cm3": 6.37, "volume_Å3_per_atom": 23.23, "magnetic_order": "none", "dimensions_of_bonding": 3, "is_polar": false, "nearest_neighbours_Å": {"Ge–Ge": 2.47, "La–Ge": 3.12}, "neighbours": {"La": "10 Ge (4 at 3.12, 4 at 3.18 and 2 at 3.42 Å) and 2 La at 3.98 Å", "Ge1": "2 Ge at 2.49 Å (106° apart) and 6 La (4 at 3.12 and 2 at 3.42 Å)", "Ge2": "5 Ge (1 at 2.47 and 4 at 2.87 Å) and 2 La at 3.18 Å", "Ge3": "5 Ge (1 at 2.47 and 4 at 2.87 Å) and 2 La at 3.18 Å"}, "lowest_mixture_of_other_formulas": [{"formula": "La6Ge11", "space_group": "P2_1/c", "share_of_atoms": 0.708, "formation_energy_eV_per_atom": -0.808, "structure_is_from": "the Materials Project"}, {"formula": "Ge", "share_of_atoms": 0.292}], "energy_above_that_mixture_meV_per_atom": 79}, "structure": {"cell": {"a": 4.122, "b": 22.647, "c": 3.983}, "sites": [["La", "4c", 0, 0.0872, 0.25], ["Ge", "4c", 0, 0.4669, 0.25], ["Ge", "4c", 0, 0.6942, 0.25], ["Ge", "4c", 0, 0.8031, 0.25]], "relaxed_in": "r²SCAN", "before_relaxation": {"source": "a calculated one from the Alexandria database", "space_group": "Cmcm", "cell": {"a": 4.146, "b": 22.581, "c": 4}, "sites": [["La", "4c", 0, 0.0857, 0.25], ["Ge", "4c", 0, 0.4657, 0.25], ["Ge", "4c", 0, 0.6932, 0.25], ["Ge", "4c", 0, 0.8043, 0.25]]}}, "notes_on_the_results": {"notes": ["Another structure of this formula, one built by analogy with a form of PmGe₃, in space group P6_3/mmc, lies 10 meV per atom above the crystal.", "The relaxed crystal is itself among the listed phases, one built by analogy.", "No moments survive from a start with parallel spins."]}, "run_times": {"relaxation_and_ground_state": ["The learned potential PET-MAD, first guess at the structure, which DFT may not use (8 atoms): 13 s on 4 vCPUs (Intel Xeon).", "r²SCAN single point, 4 runs (8 atoms): from 12 s (60 k-points, spin-polarised) to 28 s (528 k-points) on 4 vCPUs (Intel Xeon), summing to 80 s.", "r²SCAN relaxation, 2 runs (8 atoms, 5 steps): 11 s (243 k-points) and 20 s (528 k-points) on 16 vCPUs (Intel Xeon).", "r²SCAN single point with band energies (8 atoms, 240 k-points, bands at 212 k-points): 13 s on 16 vCPUs (Intel Xeon).", "Together these used 18 vCPU-minutes."]}}